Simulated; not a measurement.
{"material": "amorphous SiO₂/largely crystalline HfO₂ with an oxide layer of Ce, at 3.6×10¹⁴ cations/cm²", "family": "thinner and thicker dipole layers between amorphous silica and largely crystalline hafnia", "design": {"dopant": "Ce", "codopant": null, "share": 50, "cations": 4}, "added_cations_1e14_per_cm2": {"Ce": 3.63}, "method": "Learned potentials made this structure. NEP89 quenched the two films, and PET-MAD relaxed them, and then, with every mass set to 25 u, melted the middle of the stack at 5000 K, held it at 3200 K for 4.5 ps, cooled it to 1400 K in 9 ps and then to 100 K, and relaxed it. r²SCAN at 500 eV (PAW, Γ point, dipole correction) then relaxed it for up to 12 steps, towards 0.12 eV/Å. Atoms tagged 0 stayed where the potentials put them, and those tagged 2 moved as one body. The undoped stacks' and crystalline oxides' values were calculated beforehand in the DFT code, with the same PAW files. A threshold shift is the vacuum step of a blank, which is the same stack with a layer of HfO₂, less this stack's. The blank's layer has as many cations as this one. What HSE06 adds to the blank is taken from a blank with eight. No cell was tested for whether bonds still join the silica to the hafnia.", "check_against_measurements": "At this dose the method failed its check. With La, Al and Y, mean shifts from the blank were 0.165 V off, where predicting no shift gives 0.166, though the three came out in the measured order. From the stack with no layer, which wasn't the check's zero, they were 0.05 V off. The measured values were interpolated or scaled from other doses, and the other elements and quantities are unchecked at this one. No measured shift was compared for Ce.", "limits": "There is no silicon channel, gate metal or fixed charge, and the layer was put at the interface by hand. The potentials have no explicit long-range electrostatics. PET-MAD's energies favour large dipoles more than r²SCAN's do, so it probably exaggerates differences between layers. The slab's free faces can set its gap. The melt's height is fixed by an assumed volume for each oxide, which the added thickness mostly repeats.", "note": "This is one small glass. Its step scatters from glass to glass by 0.6 to 1.2 V, depending on the layer, so only the mean of many is a prediction. A state's shares are as the DFT code divides it among the atoms, and another division would give other shares.", "zero_of_the_shifts": "The blank only adds HfO₂ to HfO₂, which should shift nothing, yet its vacuum step lies 0.21 ± 0.05 V from that of the stack with no layer, for an unknown cause. So the zero of these shifts is unsure by about that much, and those from the blank were mostly more negative than the measured ones.", "threshold_shift_of_all_cells_V": {"mean": -0.343, "standard_error": 0.061, "cells": 125, "mean_from_the_stack_with_no_layer": -0.133}, "r2SCAN": {"vacuum_step_hafnia_less_silica_eV": -0.324, "slab_gap_eV": 0.85, "highest_filled_state_shares": {"O": 0.95, "Si": 0.0, "Hf": 0.04, "Ce": 0.0}, "lowest_empty_state_shares": {"O": 0.04, "Si": 0.0, "Hf": 0.0, "Ce": 0.95}, "threshold_shift_V": -1.067, "largest_force_left_eV_per_angstrom": 0.288, "dopants": {"Ce": {"effective_coordination_number": 3.77, "oxygen_bond_angstrom": 2.12, "share_of_its_oxygens_on_Si": 0.36, "share_of_its_oxygens_on_Hf": 0.64}}, "Si_O_Si_bridges": 38, "oxygens_on_one_Si": 20, "O_O_bonds": 0}, "structure_from_the_learned_potentials": {"cell_angstrom": [10.5, 10.5, 29.0], "elements": "O O O O O O O O O O Si O O Si O Si O Si Si Si O O Si O Si Si O O O O O O O O O Si Si Si Si O O O O Si Si Si Si O O O O O O Si O Si Si Si O Si Si O O O Si O O O O O O O O O Hf O O Hf O O O O Hf Hf O Hf Hf O O O O O O O Hf Hf Hf O O O Hf O O O O Hf O O O O O Hf Hf O O O O Hf O O O Hf Hf O O Hf Hf O O O Hf O Hf O O Hf Hf O Hf O Hf O O O Ce Ce O Ce O O O O O O Ce O", "tags": "111111010110011001101100110001111110100000001100101011010100010101000000212212122222111121121111122112211112221212222211212122112222211111212211111111111111", "positions_angstrom": [[1.737, 5.349, 10.577], [2.781, 5.38, 13.072], [0.521, 3.797, 17.462], [1.693, 0.257, 9.992], [9.991, 4.232, 10.977], [0.929, 8.899, 13.883], [4.453, 9.65, 7.213], [0.634, 1.624, 14.324], [8.537, 1.467, 6.764], [8.596, 6.648, 11.428], [2.647, 6.136, 11.667], [7.376, 3.233, 5.452], [0.946, 4.693, 7.453], [2.874, 5.8, 17.055], [5.71, 0.069, 11.011], [6.876, 3.673, 9.375], [5.668, 2.308, 6.976], [6.018, 0.95, 12.435], [1.064, 3.88, 10.712], [7.638, 4.477, 6.492], [7.491, 4.652, 10.453], [6.968, 2.105, 9.803], [7.037, 1.801, 6.237], [3.736, 7.984, 9.272], [9.684, 4.392, 16.781], [0.127, 10.368, 9.922], [4.227, 7.091, 6.865], [0.634, 2.072, 7.045], [2.06, 8.692, 7.347], [10.037, 0.138, 11.427], [5.367, 4.826, 14.585], [4.162, 6.14, 11.052], [5.677, 0.096, 13.744], [1.578, 6.337, 17.927], [5.512, 8.761, 15.943], [10.15, 5.696, 7.477], [4.917, 8.093, 17.351], [1.544, 3.213, 7.783], [5.978, 0.838, 9.624], [6.539, 0.26, 5.86], [0.088, 8.867, 9.179], [5.784, 6.479, 8.842], [7.687, 3.846, 7.99], [4.573, 2.698, 8.102], [7.445, 7.702, 11.99], [4.945, 7.133, 10.064], [0.469, 8.68, 7.597], [9.09, 5.178, 6.352], [6.1, 7.71, 11.058], [5.279, 3.87, 9.017], [7.096, 7.598, 13.588], [10.352, 9.984, 6.821], [1.686, 2.998, 11.917], [8.762, 10.463, 12.421], [9.738, 0.863, 8.952], [2.299, 8.764, 13.085], [5.798, 6.813, 7.235], [8.947, 5.386, 10.459], [4.536, 1.378, 9.058], [9.944, 0.983, 7.351], [3.575, 8.362, 7.683], [2.828, 10.246, 12.603], [6.461, 5.6, 6.406], [7.474, 10.013, 17.239], [6.073, 9.755, 7.076], [7.668, 1.218, 12.398], [9.519, 5.755, 8.97], [6.605, 8.215, 6.924], [3.15, 3.108, 7.442], [6.627, 10.364, 8.492], [1.504, 2.949, 9.37], [10.481, 7.232, 7.08], [4.564, 1.29, 21.731], [9.686, 5.145, 19.808], [1.062, 8.011, 23.121], [1.059, 9.265, 21.538], [7.266, 2.113, 15.496], [6.311, 5.426, 22.02], [3.492, 2.018, 14.595], [1.064, 6.539, 21.733], [6.31, 4.051, 23.491], [8.058, 9.267, 21.538], [9.811, 5.428, 22.021], [4.564, 2.759, 23.122], [2.158, 7.679, 11.863], [9.157, 1.951, 14.904], [7.548, 8.457, 15.454], [8.257, 4.026, 17.62], [8.061, 6.542, 21.73], [7.253, 6.766, 16.266], [9.542, 5.984, 17.031], [1.065, 4.013, 21.541], [2.703, 0.295, 19.865], [6.233, 10.36, 19.876], [0.444, 10.087, 15.445], [10.472, 7.688, 17.651], [1.101, 4.329, 19.384], [2.813, 1.612, 23.548], [2.811, 4.052, 23.499], [0.736, 9.515, 17.595], [8.396, 3.384, 19.593], [9.807, 1.613, 23.548], [2.814, 6.863, 23.548], [6.598, 4.896, 19.569], [2.539, 2.82, 19.12], [4.471, 0.361, 19.027], [10.272, 2.648, 19.688], [6.311, 9.303, 23.496], [8.062, 1.294, 21.722], [4.562, 6.541, 21.729], [2.354, 10.32, 15.782], [9.809, 0.177, 22.021], [4.319, 3.887, 19.368], [6.31, 6.86, 23.548], [9.812, 6.862, 23.547], [4.568, 9.266, 21.536], [4.559, 4.014, 21.54], [2.811, 0.177, 22.021], [4.89, 0.764, 16.907], [9.817, 10.45, 19.876], [1.061, 1.289, 21.738], [6.775, 1.465, 17.228], [4.563, 8.011, 23.12], [8.757, 7.866, 18.756], [2.812, 9.304, 23.49], [8.062, 2.761, 23.117], [4.148, 0.142, 15.133], [5.4, 2.276, 18.786], [8.062, 4.019, 21.535], [6.316, 1.61, 23.545], [8.061, 8.011, 23.122], [9.81, 4.054, 23.492], [6.314, 0.174, 22.02], [2.819, 5.22, 19.998], [9.694, 3.879, 15.244], [7.569, 6.2, 18.184], [8.056, 9.833, 19.226], [2.464, 5.175, 15.63], [1.062, 2.762, 23.125], [9.575, 8.461, 15.965], [2.812, 5.424, 22.025], [9.807, 9.304, 23.493], [5.973, 7.389, 18.356], [3.983, 4.826, 17.71], [0.892, 0.994, 18.785], [3.064, 1.295, 11.245], [7.986, 1.544, 18.847], [1.998, 3.352, 14.371], [3.824, 7.084, 16.652], [3.579, 8.343, 14.028], [9.064, 10.402, 14.032], [4.948, 2.126, 12.118], [9.801, 1.074, 16.493], [8.077, 9.162, 11.803], [4.576, 6.419, 14.348], [4.094, 9.142, 18.206]]}, "structure_after_r2SCAN": {"cell_angstrom": [10.5, 10.5, 29.0], "elements": "O O O O O O O O O O Si O O Si O Si O Si Si Si O O Si O Si Si O O O O O O O O O Si Si Si Si O O O O Si Si Si Si O O O O O O Si O Si Si Si O Si Si O O O Si O O O O O O O O O Hf O O Hf O O O O Hf Hf O Hf Hf O O O O O O O Hf Hf Hf O O O Hf O O O O Hf O O O O O Hf Hf O O O O Hf O O O Hf Hf O O Hf Hf O O O Hf O Hf O O Hf Hf O Hf O Hf O O O Ce Ce O Ce O O O O O O Ce O", "tags": "111111010110011001101100110001111110100000001100101011010100010101000000212212122222111121121111122112211112221212222211212122112222211111212211111111111111", "positions_angstrom": [[1.757, 5.221, 10.518], [2.897, 5.148, 12.97], [0.158, 3.523, 17.182], [1.689, 0.298, 10.101], [9.97, 4.192, 10.962], [0.686, 8.692, 13.693], [4.453, 9.65, 7.213], [0.293, 1.585, 14.006], [8.537, 1.467, 6.764], [8.598, 6.632, 11.385], [2.689, 5.946, 11.609], [7.376, 3.233, 5.452], [0.946, 4.693, 7.453], [2.463, 5.468, 16.756], [5.745, 0.038, 10.999], [6.876, 3.673, 9.375], [5.668, 2.308, 6.976], [6.025, 0.878, 12.441], [1.03, 3.796, 10.694], [7.638, 4.477, 6.492], [7.483, 4.648, 10.456], [6.981, 2.103, 9.802], [7.037, 1.801, 6.237], [3.736, 7.984, 9.272], [9.322, 4.155, 16.527], [0.145, 10.37, 9.924], [4.227, 7.091, 6.865], [0.634, 2.072, 7.045], [2.06, 8.692, 7.347], [9.994, 0.064, 11.41], [4.984, 4.366, 14.795], [4.181, 6.041, 10.972], [5.558, -0.069, 13.649], [1.282, 6.141, 17.669], [5.238, 8.348, 15.718], [10.15, 5.696, 7.477], [4.636, 7.702, 17.128], [1.544, 3.213, 7.783], [5.978, 0.838, 9.624], [6.539, 0.26, 5.86], [0.088, 8.867, 9.179], [5.784, 6.479, 8.842], [7.687, 3.846, 7.99], [4.573, 2.698, 8.102], [7.396, 7.631, 11.905], [4.914, 7.107, 10.035], [0.469, 8.68, 7.597], [9.09, 5.178, 6.352], [6.038, 7.698, 11.026], [5.279, 3.87, 9.017], [6.995, 7.406, 13.464], [10.352, 9.984, 6.821], [1.607, 2.905, 11.906], [8.734, 10.323, 12.375], [9.738, 0.863, 8.952], [2.114, 8.476, 13.032], [5.798, 6.813, 7.235], [8.948, 5.361, 10.443], [4.536, 1.378, 9.058], [9.944, 0.983, 7.351], [3.575, 8.362, 7.683], [2.811, 9.9, 12.59], [6.461, 5.6, 6.406], [7.18, 9.667, 16.938], [6.073, 9.755, 7.076], [7.69, 1.14, 12.489], [9.519, 5.755, 8.97], [6.605, 8.215, 6.924], [3.15, 3.108, 7.442], [6.627, 10.364, 8.492], [1.504, 2.949, 9.37], [10.481, 7.232, 7.08], [4.065, 0.895, 21.423], [9.185, 4.834, 19.513], [0.563, 7.616, 22.812], [0.56, 8.87, 21.229], [6.977, 1.822, 15.316], [5.811, 5.032, 21.712], [3.198, 1.609, 13.894], [0.565, 6.144, 21.425], [5.811, 3.657, 23.182], [7.559, 8.872, 21.23], [9.312, 5.033, 21.712], [4.064, 2.364, 22.814], [2.083, 7.434, 11.804], [8.85, 1.756, 14.694], [7.331, 8.156, 15.36], [7.908, 3.771, 17.352], [7.562, 6.147, 21.422], [6.955, 6.411, 16.065], [9.247, 5.729, 16.857], [0.565, 3.619, 21.232], [2.236, -0.104, 19.544], [5.742, 9.982, 19.551], [0.163, 9.823, 15.304], [10.185, 7.42, 17.481], [0.615, 3.994, 19.12], [2.314, 1.217, 23.24], [2.312, 3.658, 23.191], [0.485, 9.237, 17.338], [7.874, 3.025, 19.279], [9.308, 1.218, 23.24], [2.314, 6.468, 23.24], [6.15, 4.521, 19.231], [2.007, 2.42, 18.921], [3.996, -0.079, 18.69], [9.759, 2.334, 19.374], [5.812, 8.908, 23.188], [7.563, 0.9, 21.414], [4.062, 6.147, 21.421], [2.028, 10.388, 15.544], [9.31, -0.218, 21.713], [3.801, 3.466, 19.062], [5.811, 6.466, 23.239], [9.312, 6.468, 23.238], [4.068, 8.871, 21.227], [4.059, 3.62, 21.231], [2.312, -0.218, 21.712], [4.51, 0.288, 16.566], [9.325, 10.115, 19.568], [0.561, 0.895, 21.429], [6.308, 1.07, 16.929], [4.064, 7.616, 22.812], [8.447, 7.564, 18.546], [2.313, 8.909, 23.181], [7.562, 2.366, 22.808], [3.809, -0.396, 14.749], [4.848, 1.862, 18.456], [7.562, 3.624, 21.226], [5.817, 1.215, 23.237], [7.561, 7.617, 22.813], [9.311, 3.66, 23.184], [5.815, -0.22, 21.712], [2.353, 4.85, 19.686], [9.274, 3.695, 14.99], [7.292, 5.873, 18.001], [7.582, 9.433, 18.973], [1.865, 5.014, 15.339], [0.562, 2.368, 22.816], [9.34, 8.137, 15.777], [2.313, 5.03, 21.717], [9.307, 8.909, 23.185], [5.759, 7.191, 18.182], [3.31, 4.226, 17.341], [0.437, 0.703, 18.545], [3.084, 1.209, 11.517], [7.46, 1.208, 18.563], [1.785, 3.068, 14.296], [3.695, 6.528, 16.47], [3.275, 8.095, 14.128], [8.928, 10.138, 13.979], [5.062, 2.121, 12.098], [9.624, 0.875, 16.279], [7.988, 9.101, 11.711], [4.644, 6.047, 14.244], [3.646, 8.688, 17.874]]}, "run_times": ["melt and quench of 2 cells with the learned potential PET-MAD, 64 runs (156 atoms): 2,606 to 5,207 s each on 4 vCPUs (AMD EPYC, Intel Xeon).", "r²SCAN relaxation, 128 runs (156 atoms): 310 to 4,120 s each on 16 vCPUs (AMD EPYC, Intel Xeon).", "HSE06 single point, 4 runs (156 atoms): 414 to 1,351 s each on 16 vCPUs (AMD EPYC)."]}